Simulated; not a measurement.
{"formula": "KNaWS4", "space_group": "P2_1/m", "property": "effective masses", "method": {"name": "r²SCAN+rVV10 without spin–orbit coupling or phonons, as the bare bands' conductivity masses, averaged over each edge's carriers at 300 K", "program": "The DFT code and BoltzTraP2 26.3.1", "known_error": "In our tests against HSE06 with spin–orbit coupling, r²SCAN's mean masses were 8% off for the electrons of 12 semiconductors and 13% off for the holes of nine, which were mostly too light."}, "notes": ["A carrier's mass is the harmonic mean over directions.", "The distance to the next band is the least at one k-point, among the states within 0.1 eV of the edge.", "Coordinates of k are in the reciprocal axes of the conventional cell.", "The remaining notes are on the crystal's structure and ground state.", "The gap in r²SCAN+rVV10 is typically 20 to 30% too narrow, by our tests."], "structure": {"cell": {"a": 6.61, "b": 6.852, "c": 8.544, "beta": 107.89}, "sites": [["K", "2e", 0.2254, 0.25, 0.4304], ["Na", "2e", 0.2706, 0.25, 0.9517], ["W", "2e", 0.7109, 0.25, 0.8121], ["S", "2e", 0.9012, 0.25, 0.0705], ["S", "2e", 0.9104, 0.25, 0.6478], ["S", "4f", 0.5014, 0.0042, 0.2377]], "relaxed_in": "r²SCAN+rVV10", "starting_structure": "a calculated one from the Alexandria database"}, "values": {"electron_mass_mₑ": 0.98, "electron_masses_by_direction_mₑ": {"along b": 0.57, "along [10−1]": 1.2, "at 15° from [101]": 2.1}, "electron_density_of_states_mass_mₑ": 1.1, "effective_density_of_conduction_states_at_300_K_per_cm3": 2.9e+19, "conduction_bottom_at": "Γ", "distance_to_the_next_conduction_band_eV": 0.44, "hole_mass_mₑ": 1.5, "hole_masses_by_direction_mₑ": {"along b": 0.61, "at 16° from the normal to the bc plane": 4.6, "at 16° from c": 11}, "hole_density_of_states_mass_mₑ": 4.1, "effective_density_of_valence_states_at_300_K_per_cm3": 2.1e+20, "valence_top_at": "near k = (0.37, 0, −0.3)", "distance_to_the_next_valence_band_eV": 0.0}, "ground_state": {"method": "r²SCAN+rVV10", "program": "dft", "energy_above_hull_meV_per_atom": 0, "magnetic_order": "none"}, "run_times": {"this_property": ["r²SCAN+rVV10 single point with band energies, 5 runs (14 atoms, 24 k-points): from 16 s (bands at 265 k-points) to 35 s (bands at 282 k-points) on 16 vCPUs (Intel Xeon), summing to 1.9 min.", "r²SCAN+rVV10 single point with band energies (14 atoms, 24 k-points, bands at 1 k-point): 11 s on 4 vCPUs (Intel Xeon).", "BoltzTraP2, band interpolation and Boltzmann transport (14 atoms, 7 bands, 559 irreducible k-points): 5 s on 4 vCPUs (AMD EPYC).", "Together these used 32 vCPU-minutes."]}}